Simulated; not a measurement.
{"formula": "Nb2O5", "space_group": "C2/m", "property": "point defect", "of": {"defect": "Ta on Nb's site"}, "method": {"name": "HSE06 supercell at one k-point, with the atoms relaxed from where r²SCAN left them after a search in PBEsol, and corrected for its size, with r²SCAN's changes of energy in a larger supercell of 140 atoms", "program": "VASP 6.6.1, with our DFT code for the band gap and the permittivities, and pydefect 0.10.1 for the correction", "known_error": "This sort of defect wasn't checked systematically, but donors' levels deeper than 0.1 eV were 0.3 eV from measured ones on average, and anion vacancies' 0.5 eV; those tests had no larger supercell and no relaxation in the hybrid."}, "notes": ["Charges from +4 to −2 were calculated, in a supercell of 63 atoms whose images lie 9.5 Å apart. There, at one mean-value k-point, away from Γ, VASP relaxed 47 defect structures with PBEsol, and then, with r²SCAN, the best at each charge that the defect held. A relaxation stops, often at its first step in the second functional, once it is predicted to gain under 4 meV more in the first or 8 meV in the second, and that gain is counted. One that runs out of steps may have up to 50 meV left. The size correction (after Kumagai and Oba) uses a static permittivity of 12 to 27 by axis.", "Where Ta has a partly filled d or f shell, its levels are less sure, since its starting structures and spins are r²SCAN's, and a hybrid too can misplace such a shell.", "An electron that might trap itself beside it wasn't sought. Only the nearest neighbours are listed, so longer bonds may be left out.", "In such a compound of Nb, HSE06's gap may be too wide as well as too narrow, and the levels' depths err with it.", "The remaining notes are on the crystal's structure and ground state.", "The gap in r²SCAN is typically 20 to 30% too narrow, by our tests."], "caution": "Some of these results are doubtful; see the notes after them.", "structure": {"cell": {"a": 12.895, "b": 3.824, "c": 3.983, "beta": 90.7}, "sites": [["Nb", "4i", 0.1463, 0, 0.0664], ["O", "2a", 0, 0, 0], ["O", "4i", 0.1487, 0, 0.512], ["O", "4i", 0.3152, 0, 0.996]], "relaxed_in": "r²SCAN", "starting_structure": "a calculated one from the Materials Project"}, "values": {"host_band_gap_eV": 3.81, "stable_charges": null, "transition_levels": [{"charges": "+3/0", "above_valence_band_eV": null, "below_conduction_band_eV": null}]}, "ground_state": {"method": "r²SCAN", "program": "our DFT code", "energy_above_hull_meV_per_atom": 8, "magnetic_order": "none"}, "notes_on_the_results": {"notes": ["VASP then relaxed the perfect cell and six of the defect's structures in HSE06, on the same lattice. The perfect cell's atoms moved by up to 0.03 Å, which gained 0.10 eV, and the defect's structures were given the same moves beforehand. The valence-band top is the perfect cell's highest level, moved by r²SCAN's step from its k-point to the true top. The gap of 3.81 eV is HSE06's by our DFT code on r²SCAN's structure, plus the 0.09 eV by which relaxing widened it at the cell's k-point.", "The study in r²SCAN has these doubts. The closed shell at a charge of +2 came out unstable beside a stable open one, from whose structure it wasn't started. So a lower form or spin of it may have been missed, and its energy and levels aren't settled. The hybrid started only from its structures, so a level beside a charge of +2 isn't settled here either.", "With r²SCAN, VASP also relaxed the states that are stable or nearly so in a larger supercell, of 140 atoms whose images lie 12.9 Å apart, and corrected them likewise. That changed their energies by +0.45 eV at +4, +0.25 eV at +3, +0.31 eV at +2, +0.03 eV at +1 and 0.00 eV at 0. HSE06 wasn't run in that cell, and its energies at those charges are given the same changes.", "As the Fermi level rises through the gap, the defect's charge seems to go from +3 to 0. (+3/0) isn't settled, and came out 1.05 eV above the valence-band top and 2.77 eV below the conduction-band bottom. It takes more than one electron at once (negative U), and there the charge +2 lies 0.59 eV higher and +1 lies 0.37 eV higher. No negative state was found to be stable in the gap.", "Counting from the valence-band top, the study from r²SCAN's energies, in HSE06's gap of 3.72 eV on r²SCAN's structure, has (+3/0) at 0.98 eV. Not all of that study's levels are settled.", "At a charge of 0, it has 5 O at 1.79 to 2.15 Å, where Nb had 5 O at 1.76 to 2.19 Å. At a charge of +3, with one unpaired electron and 93% of the atoms' spin on two O, it has 7 O at 1.87 to 2.16 Å, where Nb had 5 O at 1.76 to 2.19 Å, and lies 0.4 Å off the site, and 2 O atoms have moved 2.1 to 2.4 Å off their sites.", "At a charge of +4 it can rearrange, but the best such structure that was found misses being stable by 0.21 eV where it comes nearest: it has 7 O at 1.84 to 2.22 Å, where Nb had 5 O at 1.76 to 2.19 Å, and lies 0.5 Å off the site, and 2 O atoms have moved 2.3 to 2.4 Å off their sites.", "The defect's own relaxation in HSE06 gained 0.23 eV at +4, 0.08 eV at +3, 0.04 eV at +2, 0.28 eV at +1 and 0.00 eV at 0.", "The following capture's numbers are only for information, and aren't settled, since one of its two states isn't counted as stable. At a charge of +1 the defect can capture an electron from the conduction-band bottom, which frees 3.14 eV. The atoms then move, by 3.9 amu^½ Å in mass-weighted distance, and give 1.71 eV to phonons, so the emission peaks at 1.43 eV. Of that relaxation, 0.32 eV is the correction for the cell's size, mostly for the ions' polarisation beyond it. The motion and its forces are only those within the cell. By the forces that set off that motion, the phonons' mean energy is 53 meV, and so the Huang–Rhys factor is 32. That makes the band 0.71 eV wide at half its height in the cold, and 0.81 eV at 300 K. The two states' parabolas cross 0.30 eV up, which is the classical barrier to capture without light. Any error in HSE06's gap passes into these energies. This capture is at the level (+1/0), 0.67 eV above the valence-band top and 3.14 eV below the conduction-band bottom. That isn't among the levels above, since the state at a charge of +1 misses being stable by 0.37 eV where it comes nearest. In that state, with one unpaired electron and 76% of the atoms' spin on one O, it has 6 O at 1.86 to 2.12 Å, where Nb had 5 O at 1.76 to 2.19 Å, and lies 0.3 Å off the site.", "The remaining notes are on the crystal's structure and ground state.", "The crystal lies 8 meV per atom above another structure of this formula, a measured one (COD 1528678) in space group C2/c."]}, "run_times": {"this_property": ["Our DFT code, r²SCAN single point (7 atoms, 100 k-points): 2 s on 4 vCPUs (AMD EPYC 9R45).", "Our DFT code, HSE06 single point with band energies (7 atoms, 100 k-points, bands at 3 k-points): 19 s on 16 vCPUs (AMD EPYC).", "Our DFT code, r²SCAN single point with band energies (7 atoms, 192 k-points, bands at 4 k-points): 5 s on 4 vCPUs (Intel Xeon Platinum 8488C).", "Our DFT code, r²SCAN DFPT Γ-point phonons, permittivity and Born charges with their ground state (7 atoms, 100 k-points, further k-points of its own for the field's response): 43 s on 4 vCPUs (Intel Xeon 6975P-C).", "pydefect, finite-size charge corrections, 67 runs: 2 to 4 s each on 4 vCPUs, summing to 2.4 min.", "Its runs, timed or not, include those on the perfect crystal, and the semilocal search for the defect's structures."]}}